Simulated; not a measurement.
{"formula": "Cr2VS4", "space_group": "Pbam", "property": "altermagnetism and spin splitting", "method": {"name": "r²SCAN", "program": "dft", "known_error": "Its classing of a given order agreed with a second analysis for all 137 antiferromagnets in our tests, so it is as sure as the calculated order and structure."}, "notes": ["The remaining notes are on the crystal's structure and ground state.", "Without a U, r²SCAN can turn an insulating sulfide or selenide with moments into a metal, as r²SCAN did GaV₄S₈ in our tests, though most such metals had no gap in HSE06 either.", "r²SCAN can give a metal moments that are too large, or that the real one lacks, and can choose the wrong order."], "caution": "The crystal's structure or ground state is in some doubt; see the notes after the results.", "structure": {"cell": {"a": 5.756, "b": 12.076, "c": 3.402}, "sites": [["Cr", "4g", 0.0088, 0.2537, 0], ["V", "2b", 0, 0, 0.5], ["S", "4g", 0.2277, 0.9075, 0], ["S", "4h", 0.2452, 0.6661, 0.5]], "relaxed_in": "r²SCAN", "starting_structure": "a calculated one from the Alexandria database"}, "values": {"is_altermagnet": false, "largest_spin_moment_within_a_sphere_μB": 2.7, "best_other_order_less_best_altermagnet_meV_per_magnetic_atom": -28}, "ground_state": {"method": "r²SCAN", "program": "dft", "energy_above_hull_meV_per_atom": 70, "magnetic_order": "antiferromagnetic"}, "notes_on_the_results": {"notes": ["In the calculated order, spins are opposed in all of the Cr–Cr pairs at 2.88 Å and in all at 3.40 Å. The real crystal's pattern can be another.", "It isn't an altermagnet, since a translation takes one spin's atoms to the other's, which makes the two spins' bands the same at every k-point. Of the orders that were searched, the best altermagnet lies 28 meV per Cr or V atom higher. That compares the best order of each sort on the structure and k-points of the search's rougher runs, and so leaves out what each gains by relaxing.", "The remaining notes are on the crystal's structure and ground state.", "The crystal lies 70 meV per atom above another structure of this formula, one from the Materials Project in space group C2/m.", "In its magnetic order, a distortion shifts atoms by up to 0.05 Å, which is averaged out in the structure that is given."]}}